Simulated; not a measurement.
{"formula": "(NH4)2Nd2(CO3)(C2O4)3·2H2O", "space_group": "P-1", "property": "orbital make-up of the electronic states", "method": {"name": "r²SCAN+rVV10, with Löwdin's projections of the states", "program": "our DFT code", "known_error": "In our tests on 61 crystals, our DFT code and VASP agreed within 0.05 eV on a centre and 1 point on a share nine times in ten, but another choice of orbitals often changes a share by 10 to 60% of itself, and typically moves a centre by 0.1 eV, or by 0.3 for an early metal's d and 0.7 for a metal's p."}, "notes": ["Our DFT code projects the states on free atoms' orbitals, made orthogonal by Löwdin's method, and our own script averages over energy, so counts and shares are approximate.", "A shell's centre is the mean energy of the middle 80% of its filled states, over all its element's atoms, and its marks are the means around their 10% and 90% points. Its count includes its share of the bonds, so a formally empty shell has one too.", "Energies are from the valence-band top, and states are counted down to −12 eV. A shell may have gaps between its marks, so its centre is a mean and needn't be a level. Weight in a distant band can pull a mark far out, and the centre too.", "The shares of the highest filled and the lowest empty state are means over any states that are degenerate with them. Those within 0.3 eV can differ, since a flatter band nearby can outweigh that state.", "The rest of the states lies in shells that aren't named, such as most elements' outer s, or in no orbital, as between the atoms. Most metals' empty p shells aren't projected on, so their neighbours' counts and shares take in part of that weight.", "The d shell of Nd is wide enough to take in part of the neighbours' states, so its weight in the filled states can be too high.", "The remaining notes are on the crystal's structure and ground state.", "Nd is calculated as trivalent, with its 4f electrons held in the core, so their moment and levels are left out. Its PAW file is pslibrary's, regenerated with an added f projector that was set by agreement with VASP.", "The gap in r²SCAN+rVV10 is usually too narrow, but the 4f levels that are left out, above all Pr's and Tb's, can really lie inside a wide gap, and make the real one narrower still."], "caution": "Some of these results are doubtful; see the notes after them.", "values": {"filled_shells": {"N 2p": {"electrons_per_atom": 4.2, "centre_eV": -7.32, "lower_mark_eV": -7.8, "upper_mark_eV": -5.1}, "H 1s": {"electrons_per_atom": 0.4, "centre_eV": -7.43, "lower_mark_eV": -8.0, "upper_mark_eV": -5.6}, "Nd 5d": {"electrons_per_atom": 1.2, "centre_eV": -3.82, "lower_mark_eV": -7.4, "upper_mark_eV": -0.9}, "C 2p": {"electrons_per_atom": 1.8, "centre_eV": -6.25, "lower_mark_eV": -10.6, "upper_mark_eV": -3.0}, "O 2p": {"electrons_per_atom": 4.7, "centre_eV": -3.27, "lower_mark_eV": -7.1, "upper_mark_eV": -0.7}}, "shares_within_0.3_eV_of_the_valence_band_top_percent": {"O 2p": 81, "C 2p": 9, "Nd 5d": 1, "the rest": 8}, "shares_within_0.3_eV_of_the_conduction_band_bottom_percent": {"C 2p": 47, "O 2p": 46, "Nd 5d": 2, "H 1s": 1, "the rest": 4}, "shares_of_the_highest_filled_state_percent": {"O 2p": 81, "C 2p": 10, "Nd 5d": 1, "the rest": 8}, "shares_of_the_lowest_empty_state_percent": {"C 2p": 45, "O 2p": 44, "Nd 5d": 3, "H 1s": 2, "the rest": 6}}, "structure": {"cell": {"a": 8.571, "b": 9.467, "c": 10.318, "alpha": 73.3, "beta": 87.61, "gamma": 80.06}, "sites": [["N", "2i", 0.1827, 0.3438, 0.3595], ["N", "2i", 0.2822, 0.7968, 0.8515], ["H", "2i", 0.1688, 0.6461, 0.1597], ["H", "2i", 0.1449, 0.6705, 0.3036], ["H", "2i", 0.1451, 0.2619, 0.327], ["H", "2i", 0.1443, 0.3353, 0.4563], ["H", "2i", 0.1362, 0.4496, 0.3006], ["H", "2i", 0.1978, 0.7883, 0.7877], ["H", "2i", 0.2453, 0.886, 0.891], ["H", "2i", 0.3049, 0.6992, 0.9305], ["H", "2i", 0.3048, 0.3296, 0.3582], ["H", "2i", 0.3576, 0.4441, 0.0603], ["H", "2i", 0.3853, 0.813, 0.799], ["H", "2i", 0.4338, 0.5369, 0.1355], ["Nd", "2i", 0.1952, 0.3086, 0.8177], ["Nd", "2i", 0.354, 0.9, 0.41], ["C", "2i", 0.0127, 0.9365, 0.5669], ["C", "2i", 0.0174, 0.5731, 0.9479], ["C", "2i", 0.2664, 0.5703, 0.5431], ["C", "2i", 0.2871, 0.0218, 0.0825], ["C", "2i", 0.3052, 0.1356, 0.6342], ["C", "2i", 0.3585, 0.1494, 0.1131], ["C", "2i", 0.3934, 0.5747, 0.6442], ["O", "2i", 0.0326, 0.3062, 0.0257], ["O", "2i", 0.0897, 0.6517, 0.2294], ["O", "2i", 0.0942, 0.5586, 0.8447], ["O", "2i", 0.101, 0.0732, 0.3518], ["O", "2i", 0.1432, 0.8504, 0.5844], ["O", "2i", 0.1581, 0.1597, 0.6555], ["O", "2i", 0.1726, 0.4801, 0.583], ["O", "2i", 0.2427, 0.0454, 0.9618], ["O", "2i", 0.2697, 0.6598, 0.426], ["O", "2i", 0.2827, 0.9067, 0.1776], ["O", "2i", 0.3407, 0.5398, 0.0815], ["O", "2i", 0.3694, 0.0647, 0.5503], ["O", "2i", 0.3694, 0.264, 0.0164], ["O", "2i", 0.4047, 0.4756, 0.7557], ["O", "2i", 0.4045, 0.1287, 0.2319], ["O", "2i", 0.4017, 0.187, 0.6964], ["O", "2i", 0.4738, 0.6782, 0.6058]], "relaxed_in": "r²SCAN+rVV10", "starting_structure": "a measured one from the Crystallography Open Database"}, "ground_state": {"method": "r²SCAN+rVV10", "program": "our DFT code", "energy_above_hull_meV_per_atom": 29, "magnetic_order_without_4f_moments": "none"}, "notes_on_the_results": {"notes": ["What a shell has below the lowest energy that is counted, as in the 2s bands of N, O and F, is left out, so its count can be short. That limit may run through a band here, so the marks and centres of C 2p may depend on it."]}, "run_times": {"this_property": ["Our DFT code, r²SCAN+rVV10 single point with density of states (80 atoms, 3×3×3 k-mesh, 294-point k-mesh for the density of states): 9.1 min on 16 vCPUs (AMD EPYC)."]}}